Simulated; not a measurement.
{"formula": "Y2Hf3Si4", "space_group": "P2_1/c", "property": "plasma frequency and Fermi velocity", "method": {"name": "r²SCAN", "program": "The DFT code and BoltzTraP2 26.3.1", "known_error": "In our tests on 28 metals, its plasma frequencies missed the measured ones by 13% in the median and were mostly too high, most of all in the magnets Fe and FeSn, at 1.7 and 2.6 times the measured."}, "notes": ["BoltzTraP2 interpolated the bands from 1290 irreducible k-points. The sums over the Fermi surface are at 300 K, without spin–orbit coupling. The plasma frequency is Drude's, unscreened. All electrons are taken to have one mean free path λ, which isn't calculated. Correlations that make electrons heavier are left out."], "structure": {"cell": {"a": 7.257, "b": 7.261, "c": 7.049, "beta": 108.36}, "sites": [["Y", "4e", 0.3096, 0.171, 0.4284], ["Hf", "2a", 0, 0, 0], ["Hf", "4e", 0.2469, 0.6793, 0.2505], ["Si", "4e", 0.008, 0.1237, 0.6294], ["Si", "4e", 0.4175, 0.5329, 0.6299]], "relaxed_in": "r²SCAN", "starting_structure": "a calculated one from the Alexandria database"}, "values": {"plasma_frequency_eV": 2.17, "rms_fermi_velocity_1e5_m_per_s": 2.38, "resistivity_times_mean_free_path_1e-16_ohm_m2": 26.8, "lowest_plasma_frequency_eV": 1.98, "highest_plasma_frequency_eV": 2.27, "resistivity_times_mean_free_path_along_best_axis_1e-16_ohm_m2": 24.7, "resistivity_times_mean_free_path_along_worst_axis_1e-16_ohm_m2": 31.5}, "ground_state": {"method": "r²SCAN", "program": "dft", "energy_above_hull_meV_per_atom": 0, "magnetic_order": "none"}, "notes_on_the_results": {"notes": ["The plasma frequency is 2.27 eV along b, 2.24 at 5° from c and 1.98 at 5° from the normal to the bc plane, with a root mean square of 2.17. On their own k-mesh, these sums have 0.62 states per eV and atom at the Fermi level.", "The resistivity times λ is 24.7 × 10⁻¹⁶ Ω m² along b, 25.3 at 3° from the normal to the ab plane and 31.5 at 3° from a, with a harmonic mean of 26.8."]}, "run_times": {"this_property": ["r²SCAN single point with band energies, 7 runs (18 atoms, 150 k-points): from 20 s (bands at 75 k-points) to 1.9 min (bands at 1,290 k-points) on 16 vCPUs (AMD EPYC), summing to 5.9 min.", "BoltzTraP2, band interpolation and Boltzmann transport, 4 runs (18 atoms, 9 bands): from 3 s (75 irreducible k-points) to 9 s (1,290 irreducible k-points) on 4 vCPUs, summing to 20 s.", "Together these used 96 vCPU-minutes."]}}